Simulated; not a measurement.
{"material": "amorphous SiO₂/largely crystalline HfO₂ with an oxide layer of 75% Lu and 25% Sc", "family": "dipole layers between amorphous silica and largely crystalline hafnia", "design": {"dopant": "Sc", "codopant": "Lu", "share": 75}, "added_cations_1e14_per_cm2": {"Lu": 5.44, "Sc": 1.81}, "method": "Learned potentials made this structure. NEP89 quenched the two films, and PET-MAD relaxed them, and then, with every mass set to 25 u, melted the middle of the stack at 5000 K, held it at 3200 K for 4.5 ps, cooled it to 1400 K in 9 ps and then to 100 K, and relaxed it. r²SCAN at 500 eV (PAW, Γ point, dipole correction) then relaxed it for up to 12 steps, towards 0.12 eV/Å. Atoms tagged 0 stayed where the potentials put them, and those tagged 2 moved as one body. The undoped stacks' and crystalline oxides' values were calculated beforehand in the DFT code, with the same PAW files. A threshold shift is the vacuum step of a blank, which is the same stack with a layer of HfO₂, less this stack's.", "check_against_measurements": "This method missed its check: for six elements, differences between mean shifts were 0.32 V off, where 0.25 was allowed and predicting no change gives 0.44. That supports a large change's direction, and not its size. The other quantities are unchecked. No measured shift was compared for Lu. Measured with Sc alone, in other stacks: −0.05 V for a whole film of its oxide, with fixed charge taken out (Adachi et al., ECS Transactions 11(4), 157, 2007).", "limits": "There is no silicon channel, gate metal or fixed charge, and the layer was put at the interface by hand. The potentials have no explicit long-range electrostatics. PET-MAD's energies favour large dipoles more than r²SCAN's do, so it probably exaggerates differences between layers. The slab's free faces can set its gap. The melt's height is fixed by an assumed volume for each oxide, which the added thickness mostly repeats.", "note": "This is one small glass. Its step scatters from glass to glass by 0.6 to 1.2 V, depending on the layer, so only the mean of many is a prediction. A state's shares are as the DFT code divides it among the atoms, and another division would give other shares.", "zero_of_the_shifts": "The blank only adds HfO₂ to HfO₂, which should shift nothing, yet its vacuum step lies 0.26 ± 0.05 V from that of the stack with no layer, for an unknown cause. So the zero of these shifts is unsure by about that much, and those from the blank were mostly more negative than the measured ones. This layer's mean shift is negative from the blank and positive from the stack with no layer, so the calculation doesn't show which way it moves a threshold.", "threshold_shift_of_all_cells_V": {"mean": -0.256, "standard_error": 0.078, "cells": 124, "mean_from_the_stack_with_no_layer": 0.012}, "r2SCAN": {"vacuum_step_hafnia_less_silica_eV": -2.106, "slab_gap_eV": 3.786, "highest_filled_state_shares": {"Si": 0.04, "O": 0.96, "Hf": 0.0, "Lu": 0.0, "Sc": 0.0}, "lowest_empty_state_shares": {"Si": 0.0, "O": 0.4, "Hf": 0.6, "Lu": 0.0, "Sc": 0.0}, "threshold_shift_V": 0.131, "largest_force_left_eV_per_angstrom": 0.077, "dopants": {"Lu": {"effective_coordination_number": 5.12, "oxygen_bond_angstrom": 2.202, "share_of_its_oxygens_on_Si": 0.58, "share_of_its_oxygens_on_Hf": 0.46}, "Sc": {"effective_coordination_number": 5.44, "oxygen_bond_angstrom": 2.123, "share_of_its_oxygens_on_Si": 0.27, "share_of_its_oxygens_on_Hf": 0.64}}, "Si_O_Si_bridges": 39, "oxygens_on_one_Si": 17, "O_O_bonds": 0}, "structure_from_the_learned_potentials": {"cell_angstrom": [10.5, 10.5, 29.0], "elements": "Si Si O O O Si O Si Si O O Si O O Si O O O O O O Si O O Si Si Si Si O O O Si O O O O Si O Si O O O O O Si O O O Si O O Si O Si O O Si O O O Si O Si O O O O O Si O Si O O O O Hf O Hf O Hf O O Hf O Hf Hf O O Hf O O O Hf O Hf O Hf O O O Hf O Hf O Hf Hf O Hf O O O O O O O O O O O O Hf O O O O Hf Hf O O Hf O O O Hf Hf Hf O Hf O O Hf O O O O O O O O Lu Lu O O Lu Lu O O Lu O Lu Sc O O Sc", "tags": "01101100010001111011011010111101100111011111110010010011101000001100010021211111222212222112121221111122111221211121212122121212122221222111221111111111111111111111", "positions_angstrom": [[5.265, 9.789, 6.26], [8.364, 5.129, 8.932], [2.03, 6.209, 11.303], [4.364, 3.748, 6.665], [8.526, 5.275, 10.498], [2.374, 5.46, 12.718], [2.082, 4.79, 7.316], [4.171, 7.804, 8.274], [0.012, 1.104, 6.987], [3.599, 2.624, 11.879], [4.382, 6.175, 7.993], [0.307, 8.926, 5.996], [2.952, 1.602, 7.47], [9.801, 5.167, 15.408], [10.051, 8.393, 11.24], [5.64, 3.714, 13.671], [8.955, 4.59, 12.967], [5.263, 8.869, 7.638], [1.307, 1.571, 12.406], [9.369, 9.589, 12.116], [6.665, 4.502, 8.786], [4.883, 10.478, 13.209], [1.808, 2.939, 9.186], [0.81, 10.486, 6.099], [9.247, 4.004, 14.436], [8.231, 9.89, 6.233], [2.556, 7.734, 11.034], [8.607, 5.857, 12.01], [3.992, 5.137, 12.558], [7.865, 3.382, 15.115], [0.596, 0.721, 8.485], [6.212, 3.324, 15.124], [2.619, 2.537, 14.523], [3.448, 6.298, 5.624], [4.139, 8.991, 5.334], [7.236, 6.502, 12.469], [2.739, 1.271, 11.675], [7.299, 2.008, 10.417], [2.056, 1.378, 8.803], [3.434, 0.031, 12.425], [9.313, 8.309, 9.799], [2.249, 6.192, 14.182], [5.947, 9.353, 12.661], [5.496, 4.297, 16.228], [1.34, 2.752, 13.571], [0.645, 10.218, 17.914], [1.498, 8.148, 5.205], [10.365, 4.466, 8.792], [0.522, 0.894, 16.648], [6.758, 9.815, 5.574], [2.825, 8.132, 7.415], [6.318, 3.093, 9.72], [8.307, 6.558, 8.085], [2.994, 7.885, 5.808], [3.674, 7.95, 9.83], [2.682, 0.738, 10.135], [4.756, 3.673, 12.301], [8.932, 0.849, 6.624], [1.176, 8.616, 10.996], [9.318, 9.075, 5.306], [3.603, 5.219, 6.885], [0.397, 2.699, 6.877], [4.455, 2.186, 7.272], [5.073, 0.924, 6.435], [5.612, 3.877, 10.973], [1.435, 4.167, 12.778], [5.297, 2.321, 8.671], [10.45, 8.149, 7.414], [1.056, 3.74, 7.985], [3.414, 7.988, 12.382], [9.045, 8.014, 8.244], [8.076, 9.159, 7.666], [2.103, 5.729, 23.736], [3.988, 4.804, 18.223], [9.099, 5.729, 23.732], [8.977, 8.652, 18.149], [5.847, 1.826, 15.676], [2.194, 8.585, 18.217], [8.897, 9.448, 16.289], [7.34, 0.877, 19.627], [9.092, 2.919, 23.792], [2.098, 0.478, 23.742], [0.35, 1.77, 23.37], [0.354, 0.517, 21.786], [5.679, 3.5, 18.389], [9.105, 9.608, 22.272], [9.104, 0.48, 23.743], [0.349, 3.243, 21.983], [3.851, 7.018, 23.368], [7.276, 2.196, 18.006], [3.976, 2.287, 17.952], [5.6, 8.168, 23.795], [7.407, 6.074, 19.692], [5.596, 0.478, 23.728], [0.754, 6.455, 15.817], [7.358, 0.511, 21.786], [2.102, 4.356, 22.264], [9.161, 7.157, 19.741], [7.379, 4.732, 18.217], [2.158, 4.671, 20.068], [3.892, 6.091, 19.749], [5.61, 4.659, 20.129], [9.096, 4.354, 22.266], [7.337, 5.765, 21.786], [0.278, 5.918, 19.63], [3.794, 0.887, 19.611], [1.656, 1.992, 16.998], [5.594, 4.358, 22.268], [2.103, 2.92, 23.792], [9.126, 9.857, 19.894], [2.101, 8.171, 23.794], [5.575, 9.937, 20.142], [2.087, 9.881, 20.091], [7.119, 10.111, 18.043], [7.355, 8.489, 21.983], [9.066, 4.66, 20.17], [5.596, 5.726, 23.746], [9.218, 1.904, 19.733], [3.839, 0.509, 21.78], [9.583, 1.61, 16.882], [5.602, 9.6, 22.265], [5.593, 2.919, 23.792], [3.836, 9.997, 18.074], [3.852, 8.485, 21.975], [4.665, 7.353, 14.806], [3.846, 1.769, 23.362], [2.203, 3.648, 18.159], [3.848, 3.233, 21.967], [5.646, 7.228, 20.034], [7.35, 7.018, 23.37], [0.354, 8.489, 21.973], [0.355, 5.766, 21.781], [7.343, 3.239, 21.973], [0.388, 0.731, 19.763], [0.354, 7.022, 23.364], [2.102, 9.606, 22.266], [3.855, 5.762, 21.784], [5.619, 8.681, 18.584], [7.271, 7.555, 18.097], [2.044, 7.156, 19.622], [7.346, 1.772, 23.364], [9.106, 8.168, 23.795], [1.986, 1.963, 19.641], [5.577, 1.95, 19.867], [2.086, 5.036, 16.595], [4.095, 7.411, 18.078], [0.488, 7.97, 14.548], [9.805, 6.973, 12.007], [10.359, 2.802, 14.291], [9.795, 9.684, 14.312], [2.734, 8.502, 14.374], [8.156, 0.58, 14.209], [2.377, 7.832, 16.373], [5.404, 7.265, 12.897], [3.655, 1.392, 15.899], [5.691, 1.313, 12.881], [0.182, 7.388, 17.714], [7.505, 0.583, 12.124], [4.249, 10.176, 14.716], [3.988, 5.986, 16.232], [7.775, 0.827, 16.164], [0.258, 4.376, 18.288], [0.971, 0.15, 15.294], [8.958, 3.414, 18.383]]}, "structure_after_r2SCAN": {"cell_angstrom": [10.5, 10.5, 29.0], "elements": "Si Si O O O Si O Si Si O O Si O O Si O O O O O O Si O O Si Si Si Si O O O Si O O O O Si O Si O O O O O Si O O O Si O O Si O Si O O Si O O O Si O Si O O O O O Si O Si O O O O Hf O Hf O Hf O O Hf O Hf Hf O O Hf O O O Hf O Hf O Hf O O O Hf O Hf O Hf Hf O Hf O O O O O O O O O O O O Hf O O O O Hf Hf O O Hf O O O Hf Hf Hf O Hf O O Hf O O O O O O O O Lu Lu O O Lu Lu O O Lu O Lu Sc O O Sc", "tags": "01101100010001111011011010111101100111011111110010010011101000001100010021211111222212222112121221111122111221211121212122121212122221222111221111111111111111111111", "positions_angstrom": [[5.265, 9.789, 6.26], [8.392, 5.125, 8.916], [2.145, 6.276, 11.239], [4.364, 3.748, 6.665], [8.532, 5.33, 10.48], [2.541, 5.564, 12.652], [2.082, 4.79, 7.316], [4.171, 7.804, 8.274], [0.012, 1.104, 6.987], [3.684, 2.712, 11.807], [4.382, 6.175, 7.993], [0.307, 8.926, 5.996], [2.952, 1.602, 7.47], [9.975, 5.39, 15.292], [10.126, 8.431, 11.177], [5.836, 3.844, 13.574], [9.148, 4.623, 12.88], [5.263, 8.869, 7.638], [1.432, 1.653, 12.449], [9.489, 9.674, 12.013], [6.665, 4.502, 8.786], [5.075, 10.65, 13.12], [1.805, 2.938, 9.186], [0.81, 10.486, 6.099], [9.463, 4.159, 14.38], [8.231, 9.89, 6.233], [2.612, 7.807, 10.974], [8.727, 5.904, 11.974], [4.144, 5.207, 12.483], [8.079, 3.542, 15.07], [0.596, 0.721, 8.485], [6.418, 3.518, 15.021], [2.869, 2.7, 14.462], [3.448, 6.298, 5.624], [4.139, 8.991, 5.334], [7.392, 6.555, 12.525], [2.834, 1.353, 11.651], [7.435, 2.043, 10.245], [2.056, 1.378, 8.803], [3.568, 0.142, 12.434], [9.313, 8.323, 9.79], [2.441, 6.354, 14.085], [6.091, 9.506, 12.525], [5.727, 4.547, 16.078], [1.548, 2.885, 13.564], [0.834, 10.46, 17.751], [1.498, 8.148, 5.205], [10.365, 4.466, 8.792], [0.75, 1.153, 16.5], [6.758, 9.815, 5.574], [2.825, 8.132, 7.415], [6.366, 3.094, 9.654], [8.307, 6.558, 8.085], [2.994, 7.885, 5.808], [3.75, 8.017, 9.812], [2.706, 0.762, 10.143], [4.887, 3.715, 12.253], [8.932, 0.849, 6.624], [1.235, 8.672, 10.89], [9.318, 9.075, 5.306], [3.603, 5.219, 6.885], [0.397, 2.699, 6.877], [4.455, 2.186, 7.272], [5.073, 0.924, 6.435], [5.741, 3.873, 10.935], [1.599, 4.277, 12.743], [5.297, 2.321, 8.671], [10.45, 8.149, 7.414], [1.056, 3.74, 7.985], [3.501, 8.111, 12.277], [9.045, 8.014, 8.244], [8.076, 9.159, 7.666], [2.352, 6.132, 23.506], [4.228, 5.163, 18.026], [9.348, 6.131, 23.503], [9.251, 9.012, 17.962], [6.052, 2.031, 15.587], [2.446, 8.933, 17.992], [9.152, 9.736, 16.084], [7.607, 1.252, 19.406], [9.341, 3.322, 23.562], [2.347, 0.881, 23.512], [0.599, 2.173, 23.14], [0.603, 0.919, 21.557], [5.925, 3.861, 18.209], [9.354, 10.01, 22.043], [9.353, 0.882, 23.514], [0.598, 3.646, 21.754], [4.1, 7.421, 23.139], [7.525, 2.569, 17.823], [4.208, 2.652, 17.802], [5.849, 8.571, 23.566], [7.657, 6.46, 19.467], [5.845, 0.881, 23.499], [0.935, 6.713, 15.625], [7.608, 0.914, 21.556], [2.351, 4.759, 22.035], [9.408, 7.549, 19.569], [7.614, 5.111, 18.003], [2.406, 5.06, 19.857], [4.141, 6.473, 19.52], [5.858, 5.056, 19.918], [9.345, 4.756, 22.037], [7.586, 6.168, 21.556], [0.512, 6.29, 19.39], [4.046, 1.252, 19.41], [1.867, 2.23, 16.937], [5.843, 4.761, 22.039], [2.352, 3.323, 23.563], [9.364, 10.248, 19.709], [2.35, 8.573, 23.565], [5.796, 10.31, 19.898], [2.358, 10.258, 19.872], [7.389, 10.472, 17.831], [7.604, 8.892, 21.754], [9.296, 5.052, 19.942], [5.845, 6.129, 23.517], [9.476, 2.291, 19.532], [4.088, 0.912, 21.551], [9.811, 1.851, 16.743], [5.851, 10.003, 22.036], [5.842, 3.321, 23.563], [4.038, 10.399, 17.794], [4.101, 8.888, 21.746], [4.856, 7.604, 14.603], [4.095, 2.172, 23.132], [2.44, 3.98, 17.995], [4.097, 3.636, 21.738], [5.892, 7.622, 19.814], [7.599, 7.421, 23.141], [0.603, 8.892, 21.744], [0.604, 6.169, 21.552], [7.592, 3.641, 21.744], [0.642, 1.127, 19.544], [0.603, 7.425, 23.134], [2.352, 10.009, 22.037], [4.104, 6.165, 21.555], [5.885, 9.036, 18.35], [7.536, 7.92, 17.894], [2.288, 7.528, 19.394], [7.595, 2.175, 23.135], [9.355, 8.571, 23.566], [2.248, 2.341, 19.527], [5.836, 2.323, 19.68], [2.274, 5.316, 16.444], [4.344, 7.79, 17.856], [0.708, 8.22, 14.334], [9.922, 7.019, 11.956], [10.599, 2.974, 14.337], [10.052, 9.97, 14.14], [2.933, 8.792, 14.21], [8.382, 0.845, 14.012], [2.565, 8.08, 16.194], [5.547, 7.401, 12.698], [3.89, 1.543, 15.876], [5.842, 1.48, 12.706], [0.37, 7.637, 17.521], [7.67, 0.703, 11.953], [4.528, 10.374, 14.65], [4.171, 6.247, 16.013], [8.014, 1.124, 15.961], [0.496, 4.68, 18.13], [1.26, 0.386, 15.179], [9.188, 3.788, 18.16]]}, "run_times": ["melt and quench of 2 cells with the learned potential PET-MAD, 64 runs (164 atoms): 2,024 to 5,140 s each on 4 vCPUs (AMD EPYC, Intel Xeon).", "r²SCAN relaxation, 128 runs (164 atoms): 130 to 1,020 s each on 16 vCPUs (AMD EPYC, Intel Xeon).", "HSE06 single point, 4 runs (164 atoms): 425 to 596 s each on 16 vCPUs (AMD EPYC)."]}